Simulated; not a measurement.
{"property": "adsorption energy", "adsorbate": "Hf(NEt2)4", "adsorbate_name": "tetrakis(diethylamido)hafnium", "adsorbate_formula": "C16H40HfN4", "surface": "TiN(111), with a full layer of O in the places of the next N, and H on one O in three", "series": ["Adsorption of compounds of Hf on TiN(111), with a full layer of O in the places of the next N, and H on one O in three, changing the ligands", "Adsorption of Hf(NEt2)4 on the metals, nitrides and oxides that meet in selective deposition, changing the surface", "Adsorption of Hf(NEt2)4 on TiN(111), changing how the surface is ended"], "definition": "The energy of the slab with one adsorbate, less those of the relaxed clean slab and the free adsorbate, so that a negative one means binding. It has no zero-point, thermal or spin–orbit term.", "method": "Plane-wave PAW DFT, with a dipole correction and Gaussian smearing of 0.2 eV, extrapolated to none. r²SCAN+rVV10 relaxed the slabs at a cutoff of 570 eV with a shifted 2×2 mesh, and their energies are single points with a shifted 3×3 mesh. rev-vdW-DF2 and vdW-DF2 each relaxed the lowest structure and its references again, with no search of its own (so a looser form may be lower in it) and with the slab scaled to its own lattice, at 510 eV (570 for vdW-DF2). The free adsorbate is in a box, at Γ with 0.01 eV of smearing, relaxed from a conformer that the learned potential OrbMol chose. The DFT code's cutoffs are the middle of a smooth edge, and its single points have its search for lower electronic states. The slab's runs have no spin.", "slab": "The slab was cut from the bulk crystal, with 7 atomic layers, of which 4 are Ti. The lowest 3 are held at the bulk's places. A held layer of O covers its back. Its pattern was then repeated in a wider cell. Its cell has 84 Ti, 63 N, 42 O and 7 H, and one adsorbate on one side, which is 0.62 per nm².", "search": "The learned potential PET-MAD with D3 and another learned potential proposed poses from 240 starts and 48 further moves. DFT took a few steps in 10 trials, and went on to relax 4. The search was for the whole molecule, and didn't look for its reactions, whose products may lie much lower. Starts were put in contact, so a barrier may lie between the gas and a structure here.", "known_errors": "This sort of face wasn't checked against measurements. On others r²SCAN+rVV10 mostly bound small adsorbates too strongly, with mean errors of 23% for atoms, radicals and CO on bare metals, 31% for other molecules there and 41% on bare conducting compounds. Against the RPA on its own structures, on Cu, Ru, Mo and TiN, r²SCAN+rVV10 bound molecules more strongly by 0.42 eV on average (44%, in 38 cases), and atoms and radicals by 0.45 eV (12%, in 17). rev-vdW-DF2 did so by 21% and 13%. In 70 random cases, two searches that were at least as thorough as this one differed by over 0.05 eV in five (by up to 1.2 eV, or about 50%), and in a sixth only one of them found a minimum with the molecule whole. So a lower structure is missed in a few per cent or more. In 25 cases, 1.3 to 2 times the area moved the energy by 0.02 eV on average (1%), and 0.19 at most. On ten metallic faces two more held layers moved CO's and O's energies by 0.06 eV on average (2%), and by 0.13 at most.", "notes": ["The full, ordered layer is an idealised ending."], "adsorption_energy_eV": {"r²SCAN+rVV10": -1.46, "rev-vdW-DF2": -1.19, "vdW-DF2": -1.1}, "agreement": "The 3 functionals agree on the sign. They span 0.36 eV, or 25% of r²SCAN+rVV10's value.", "lower_product_from_another_start": {"about": "So in r²SCAN+rVV10 the whole adsorbate is at best metastable. The barrier to this wasn't calculated and may be high, and other products may lie lower.", "binding": "It has become C16H42HfN4 (with H2 from the slab, bonded to the surface's O). Within the slab 2 O–H bonds opened.", "energy_from_the_same_zero_eV": {"r²SCAN+rVV10": -2.74, "rev-vdW-DF2": -2.33, "vdW-DF2": -2.15}}, "log10_of_the_desorption_rate_per_s": {"about": "Only an estimate, which takes the binding energy for the barrier. Its prefactor of 1e16 per second is assumed, and could be off by two or three powers of ten. Each 0.1 eV of error in the energy is about another, and r²SCAN+rVV10 mostly binds too strongly, so the true rate is probably higher, and may lie outside the range. A reaction may come first.", "150 °C": {"r²SCAN+rVV10": -1, "range_over_the_functionals": [-1, 3]}, "300 °C": {"r²SCAN+rVV10": 3, "range_over_the_functionals": [3, 6]}}, "in_r²SCAN+rVV10": {"geometry": {"about": "A bond here is a distance within 0.4 Å of the sum of two covalent radii, or 0.3 Å with H.", "binding": "No atom of it is within bonding distance of the surface. It accepts 1 hydrogen bond.", "hydrogen_bonds_ang": [{"surface O–H···N": 1.68}], "height_of_its_lowest_C_over_the_outermost_O_ang": 2.62, "its_most_changed_bonds_free_and_adsorbed_ang": {"Hf–N": [[2.036, 2.149], [2.051, 2.033], [2.041, 2.024], [2.04, 2.033]], "C–N": [[1.459, 1.482], [1.456, 1.474], [1.455, 1.464], [1.447, 1.451]], "C–C": [[1.527, 1.515], [1.522, 1.518], [1.526, 1.528], [1.528, 1.527]]}, "largest_move_in_the_slab_but_for_H_ang": {"Ti": 0.04}, "shortest_distance_to_its_periodic_images_ang": 4.79}, "parts_of_the_energy_eV": {"straining_the_slab": 0.16, "straining_the_adsorbate": 0.39, "between_its_periodic_images_without_the_slab": -0.02, "joining_the_two_in_those_shapes": -1.99}, "rVV10's_term_within_the_whole_eV": -1.07, "bader_charges_e": {"net_on_the_adsorbate's_atoms": 0.13, "at_its_closest_bonds_before_and_after": {"surface H (which had bonds to 1 O)": [0.61, 0.61], "adsorbate N (which had bonds to 2 C and 1 Hf)": [-1.26, -1.26]}}, "dipole_of_the_free_adsorbate_debye": 0.57, "work_function_clean_and_covered_eV": [3.53, 3.17], "d_band_centre_of_the_clean_site_from_the_fermi_level_eV": {"Ti": 0.76}, "other_relaxed_structures": [{"binding": "No atom of it is within bonding distance of the surface. It accepts 1 hydrogen bond.", "energy_from_the_same_zero_eV": -1.41}, {"binding": "No atom of it is within bonding distance of the surface, and it has no ordinary hydrogen bond.", "energy_from_the_same_zero_eV": -1.22}], "structure": {"about": "In Å, from the slab's nearest atom, with z along the outward normal.", "cell_ang": [[13.688, 0.0, 0.0], [-6.844, 11.855, 0.0], [0.0, 0.0, 34.0]], "adsorbate": ["Hf -1.40 -0.15 2.86", "C -0.50 -2.67 6.06", "C -1.36 -1.45 5.75", "N -0.79 -0.56 4.75", "C 0.38 0.19 5.18", "C 0.10 1.29 6.20", "H -0.34 -3.27 5.17", "H 0.48 -2.39 6.46", "H -0.99 -3.30 6.81", "H -2.34 -1.78 5.38", "H -1.56 -0.90 6.68", "H 1.16 -0.49 5.56", "H 0.83 0.66 4.29", "H -0.59 2.02 5.79", "H -0.33 0.88 7.12", "H 1.02 1.80 6.47", "C 0.83 2.34 1.85", "C 1.40 0.94 1.72", "N 0.36 -0.11 1.63", "C 1.03 -1.42 1.47", "C 1.74 -1.97 2.71", "H 1.65 3.06 1.89", "H 0.23 2.45 2.76", "H 0.21 2.58 0.99", "H 2.03 0.89 0.83", "H 2.06 0.75 2.58", "H 1.76 -1.34 0.67", "H 0.29 -2.14 1.11", "H 1.06 -2.07 3.56", "H 2.58 -1.34 3.01", "H 2.14 -2.97 2.48", "C -2.54 -4.09 3.24", "C -1.93 -2.98 2.38", "N -2.64 -1.70 2.44", "C -4.05 -1.86 2.12", "C -4.75 -0.54 1.80", "H -2.67 -3.77 4.27", "H -3.50 -4.42 2.85", "H -1.87 -4.96 3.23", "H -1.88 -3.32 1.33", "H -0.90 -2.82 2.71", "H -4.58 -2.35 2.94", "H -4.13 -2.56 1.27", "H -4.25 -0.02 0.98", "H -5.79 -0.72 1.51", "H -4.75 0.12 2.66", "C -3.65 1.14 5.18", "C -3.42 2.08 4.01", "N -2.52 1.54 3.00", "C -2.60 2.28 1.75", "C -2.30 3.77 1.86", "H -4.02 0.17 4.84", "H -4.39 1.57 5.86", "H -2.73 0.98 5.74", "H -4.39 2.29 3.52", "H -3.06 3.05 4.38", "H -3.62 2.14 1.32", "H -1.92 1.83 1.01", "H -2.17 4.22 0.87", "H -1.39 3.94 2.43", "H -3.11 4.30 2.36"], "nearest_atoms_of_the_slab": ["H 0.00 0.00 0.00", "H -4.94 -1.69 -0.13", "H -3.97 3.38 -0.12", "O 2.90 -0.57 -1.19", "O 1.92 2.25 -1.19", "H -1.02 -5.11 -0.11", "O -1.02 2.81 -1.18", "O -1.99 5.63 -1.18", "O 0.94 -2.85 -1.20", "O -2.97 0.55 -1.17", "O -4.93 -1.71 -1.10", "O -0.04 -0.01 -1.04", "O -1.99 -2.27 -1.17", "O -3.96 3.38 -1.08", "H 0.94 5.06 -0.10", "Ti 1.30 -1.17 -2.20", "O -5.90 1.11 -1.18", "H 3.88 -3.41 -0.11", "H 4.86 1.67 -0.11", "O -1.02 -5.10 -1.07", "O -3.95 -4.53 -1.18", "Ti -4.58 0.07 -2.21", "Ti 3.14 1.09 -2.21", "Ti 0.29 1.73 -2.19", "O 0.94 5.06 -1.07", "Ti -2.59 2.20 -2.21", "Ti -0.77 4.47 -2.20", "O 3.87 -3.40 -1.07"]}}, "as_the_other_functionals_relaxed_it": {"rev-vdW-DF2": {"lattice_longer_by_percent": 0.1, "distance_from_its_H_to_Ti_ang": 2.95}, "vdW-DF2": {"lattice_longer_by_percent": 2.5, "distance_from_its_H_to_Ti_ang": 3.07}}, "orbital_levels_from_the_vacuum_eV": {"about": "An empty level within 1.2 eV of the vacuum is left out.", "r²SCAN+rVV10": {"free_adsorbate": {"highest_filled": -4.54}}}, "runs_below": "They are those on the slab with its adsorbate, and any that ran out of memory. The references' had like inputs, and are left out with their warnings. The first steps were stopped after six on purpose, which the DFT code can call a failure.", "run_times": ["run in the DFT code that needed more memory, 3 runs: 37 to 474 s each on 8 vCPUs (AMD EPYC).", "relaxations with a learned potential, and not DFT (257 atoms): 86 s on one shared H100.", "search for poses with the learned potential PET-MAD-S 1.6.0 and D3 (257 atoms): 5,175 s on 16 vCPUs (AMD EPYC).", "r²SCAN+rVV10 first steps from several poses in the DFT code, 3 runs (257 atoms): 1,049 to 2,594 s each on 16 vCPUs (AMD EPYC).", "r²SCAN+rVV10 relaxation, 4 runs (257 atoms): 281 to 2,651 s each on 16 vCPUs (AMD EPYC, Intel Xeon).", "r²SCAN+rVV10 single point, 4 runs (257 atoms): 618 to 802 s each on 32 vCPUs (AMD EPYC).", "rev-vdW-DF2 relaxation, 2 runs (257 atoms): 794 to 942 s each on 16 vCPUs (AMD EPYC).", "rev-vdW-DF2 single point, 2 runs (257 atoms): 184 to 189 s each on 32 vCPUs (AMD EPYC).", "vdW-DF2 relaxation, 2 runs (257 atoms): 1,248 to 2,384 s each on 16 vCPUs (AMD EPYC).", "vdW-DF2 single point, 2 runs (257 atoms): 208 to 312 s each on 32 vCPUs (AMD EPYC)."]}